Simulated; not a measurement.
{"formula": "LiMnGaF6", "space_group": "P-31c", "property": "effective masses", "method": {"name": "r²SCAN+U without spin–orbit coupling or phonons, as the bare bands' conductivity masses, averaged over each edge's carriers at 300 K", "program": "The DFT code and BoltzTraP2 26.3.1"}, "notes": ["A carrier's mass is the harmonic mean over directions.", "The distance to the next band is the least at one k-point, among the states within 0.1 eV of the edge.", "The moments are held in their order, which a real crystal may have lost at 300 K. Another order, even of nearly the same energy, can halve or double a heavy mass.", "Values are capped at 50 mₑ. A heavier mass is only rough, and the interpolation's noise can make it far too light.", "These masses can depend strongly on the U, and with the same U two codes differed by a quarter in one of our tests. Real carriers in such a crystal may hop as small polarons, which are left out.", "The remaining notes are on the crystal's structure and ground state.", "In our tests on five chlorides and bromides, the gap in r²SCAN with a U was up to 1.5 eV too narrow. We have tested no fluoride, whose gap may be several eV too narrow.", "r²SCAN+U can choose the wrong magnetic order, or give one to a crystal that really has none."], "caution": "Some of these results are doubtful; see the notes after them.", "values": {"electron_mass_mₑ": 0.58, "electron_masses_by_direction_mₑ": {"in the ab plane": 0.58, "along c": 0.59}, "electron_density_of_states_mass_mₑ": 0.57, "effective_density_of_conduction_states_at_300_K_per_cm3": 1.1e+19, "conduction_bottom_at": "Γ", "distance_to_the_next_conduction_band_of_its_spin_eV": 1.56, "hole_mass_mₑ": "over 50", "hole_masses_by_direction_mₑ": {"in the ab plane": "over 50", "along c": "over 50"}, "hole_density_of_states_mass_mₑ": 41, "effective_density_of_valence_states_at_300_K_per_cm3": 6.6e+21, "valence_top_at": "Γ", "distance_to_the_next_valence_band_of_its_spin_eV": 0.0}, "structure": {"cell": {"a": 5.002, "c": 9.203}, "sites": [["Li", "2c", "1/3", "2/3", 0.25], ["Mn", "2b", 0, 0, 0], ["Ga", "2d", "2/3", "1/3", 0.25], ["F", "12i", 0.0158, 0.3561, 0.6352]], "relaxed_in": "r²SCAN+U (U = 1.7 eV on Mn)", "starting_structure": "a calculated one from the Alexandria database"}, "ground_state": {"method": "r²SCAN+U", "program": "dft", "energy_above_hull_meV_per_atom": 0, "magnetic_order": "antiferromagnetic"}, "notes_on_the_results": {"notes": ["Holes, whose edge lies at Γ: 55 mₑ in the ab plane and 550 along c, with a harmonic mean of 79. Their density-of-states mass, with all bands and valleys, is 41.1 mₑ. Two bands of one spin meet at the edge, to within 5 meV.", "A check of the slopes at some points suggests that the interpolation makes the holes about 8% too heavy."], "on_the_method": {"known_error": "We have no test on magnets or on bands as narrow as its holes', whose masses depend strongly on the functional and the U, and whose real carriers often hop as small polarons."}}, "run_times": {"this_property": ["r²SCAN+U single point with band energies, 5 runs (18 atoms, 256 k-points, spin-polarised): from 18 s (bands at 46 k-points) to 62 s (bands at 320 k-points) on 16 vCPUs (Intel Xeon), summing to 3.0 min.", "BoltzTraP2, band interpolation and Boltzmann transport (18 atoms, 6 bands, 147 irreducible k-points): 6 s on 4 vCPUs (Intel Xeon).", "Together these used 49 vCPU-minutes."]}}